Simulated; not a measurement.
{"formula": "Rh8PdPt2", "space_group": "C2/m", "property": "electric field gradients and quadrupole couplings", "method": {"name": "r²SCAN", "program": "our DFT code", "known_error": "These runs use's own PAW data, which differ from the ground state's."}, "notes": ["The gradients are for atoms at rest. Vzz is the tensor's principal value of largest size. A coupling is the size of eQVzz/h, for the isotope's tabulated quadrupole moment Q (Stone, IAEA, INDC(NDS)-0833, 2021). A site's number counts its element's sites in the structure's order.", "Spin–orbit coupling is left out, which can move the gradients at and beside Pt. In our tests it moved some heavy elements' by next to nothing, and Bi's in Bi₂Se₃ by over half.", "We haven't compared a gradient at Pt with measurement, so the known error doesn't cover it."], "caution": "Some of these results are doubtful; see the notes after them.", "structure": {"cell": {"a": 13.825, "b": 3.834, "c": 6.071, "beta": 105.35}, "sites": [["Rh", "4i", 0.0892, 0, 0.4588], ["Rh", "4i", 0.1816, 0, 0.907], ["Rh", "4i", 0.3643, 0, 0.8211], ["Rh", "4i", 0.4559, 0, 0.276], ["Pd", "2a", 0, 0, 0], ["Pt", "4i", 0.2721, 0, 0.3595]], "relaxed_in": "r²SCAN", "starting_structure": "a calculated one from the Alexandria database"}, "values": {"sites": {"Rh1": {"Vzz_1e21_V_per_m2": 0.5, "asymmetry": 0.28}, "Rh2": {"Vzz_1e21_V_per_m2": 0.98, "asymmetry": 0.39}, "Rh3": {"Vzz_1e21_V_per_m2": 1.29, "asymmetry": 0.53}, "Rh4": {"Vzz_1e21_V_per_m2": -0.82, "asymmetry": 0.19}, "Pd": {"Vzz_1e21_V_per_m2": -0.37, "asymmetry": 0.75, "isotope": "105Pd", "quadrupole_coupling_size_MHz": 5.97, "highest_NQR_line_MHz": 1.65}, "Pt": {"Vzz_1e21_V_per_m2": -0.97, "asymmetry": 0.73, "Vzz_axis": "at 48° to its shortest bond (to Rh)"}}}, "ground_state": {"method": "r²SCAN", "program": "our DFT code", "energy_above_hull_meV_per_atom": 32, "magnetic_order": "none"}, "notes_on_the_results": {"notes": ["At Pt, a coarser mesh of k-points changes the gradient by 9%.", "By Löwdin's projections in our DFT code, Pt's d orbitals hold 8.85 electrons, and dxy + dx²−y² − (dxz + dyz)/2 − dz² is −0.01, with z along the axis of Vzz. These counts move charge from anions to cations, so they compare only between sites with like neighbours, and to about 0.03 electron. A positive imbalance makes Vzz more positive, but uneven p orbitals, which aren't counted, often outweigh it.", "The gradient at Pd and Pt is what is left of large parts that cancel. In our repeats of gradients over 0.3 × 10²¹ V/m² that passed our other checks, our DFT code's and VASP's sizes differed by over a quarter at 3 of 36 sites of Pd.", "At Rh1, Rh2, Rh3, Rh4 and Pd, a coarser mesh of k-points may change the gradient by up to a quarter, or by 0.04 × 10²¹ V/m² where it is small."]}, "run_times": {"this_property": ["Our DFT code, r²SCAN single point with electric field gradients (11 atoms, 1,375 k-points): 62 s on 16 vCPUs (Intel Xeon).", "Our DFT code, r²SCAN single point with electric field gradients on a coarser k-mesh as a check (11 atoms, 600 k-points): 2.2 min on 4 vCPUs (Intel Xeon).", "Our DFT code, r²SCAN single point (11 atoms, 600 k-points): 54 s on 16 vCPUs (Intel Xeon).", "Together these used 40 vCPU-minutes."]}}